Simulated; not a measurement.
{"title": "an adsorbed RuO₃ taking F from the terrace, and leaving as RuO₃F, on Ru(0001) with 1 F on the cell's terrace", "sort": "a metal adatom's uptake of a ligand, and its desorption", "process": "chemical etching, by neutral molecules or atoms in a vacuum, with no ions, light or solvent", "equation": "*RuO₃ + *F → RuO₃F(g)", "notation": "A star marks an atom or group that is bound to the metal, and (g) one molecule in the gas. The adatom is written with every ligand that touches it, whether or not that also touches the terrace.", "surface": "Ru(0001), with one Ru adatom as *RuO₃, and 1 further F on the terrace in each cell (1.0 per nm²). A learned potential relaxed 240 arrangements, and DFT 3 of the lowest that have just those ligands on the adatom, a further F near it and a whole terrace. The lowest that kept those ligands and the terrace in DFT is used, and another form may be lower.", "series": [{"series": "A metal's adatom takes a ligand from the terrace and desorbs (the element that it takes: F; the atoms of that element that it already has: 0; its other ligands, which are O atoms: 3; the atoms of that element on the cell's terrace: 1)", "what_changes": "the metal and its face", "here": "Ru on Ru(0001)"}, {"series": "A metal's adatom takes a ligand from the terrace and desorbs (the metal and its face: Ru on Ru(0001); the atoms of that element that it already has: 0; its other ligands, which are O atoms: 3; the atoms of that element on the cell's terrace: 1)", "what_changes": "the element that it takes", "here": "F"}, {"series": "A metal's adatom takes a ligand from the terrace and desorbs (the metal and its face: Ru on Ru(0001); the element that it takes: F; the atoms of that element that it already has: 0; the atoms of that element on the cell's terrace: 1)", "what_changes": "its other ligands, which are O atoms", "here": 3}, {"series": "A metal's adatom takes a ligand from the terrace and desorbs (the metal and its face: Ru on Ru(0001); the element that it takes: F; the atoms of that element that it already has: 0; its other ligands, which are O atoms: 3)", "what_changes": "the atoms of that element on the cell's terrace", "here": 1}], "method": {"slab": "The slab was cut from the bulk crystal, with 4 atomic layers. The lowest 2 are held at the bulk's places. For this record DFT relaxed all but the 32 held atoms of the slab's 69 (Ru₆₅O₃F), in a periodic cell of 10.79 by 10.79 Å at 120° (1.01 nm²) that is 22.5 Å high.", "dft": "Plane-wave PAW DFT, with a cutoff of 570 eV (around which the plane waves fade out), a 3×3 mesh of k-points shifted from Γ by 0.5 and 0.5 of a step, Gaussian smearing of 0.2 eV and a dipole correction. Each gas is one molecule in a box, at the same cutoff. Structures were converged on r²SCAN+rVV10's own forces, to 0.03 eV/Å unless a doubt says otherwise, by our optimiser, in which a learned potential only chooses the next point. Each energy is then a single point with a search for lower electronic states, magnetic ones included. The values in rev-vdW-DF2 and RPBE are such single points on r²SCAN+rVV10's structures, and not those methods' own minima or saddles. RPBE has no dispersion term, so can put a state that dispersion binds, as it does a large adsorbed molecule, far too high.", "search": "Paths were searched with the potential PET-MAD (PET-MAD-S 1.6, learned from r²SCAN without spin), with D3(BJ) added. From 2 choices of reacting atoms it relaxed 97 poses with the bonds half made, tried to climb from 5 of them to saddles, and drove the bonds from 10 other starts, and found 9 paths, repeats included. The choices were of these sorts: with F pulled along the terrace; with F pulled off the terrace. 5 of the lowest paths were then tried in DFT. The record gives the lowest, preferring those without side reactions. Each saddle has a negative curvature in DFT, and was followed down on both sides. A lower path, or another reaction altogether, may exist. Beside those counts, a second search from 21 new starts, with another learned potential, offered DFT one further path. A further search with the first potential set a terrace's F down all around the group, and pulled it in from 3 places where it came to rest. That gave no path, or none that looked clearly better, for DFT to follow.", "zero_point_terms": "They are harmonic, from the vibrations of 8 atoms at and around the reacting bonds, with all the others held.", "warnings": "The optimiser's points go through the program's interface for dynamics, which can warn of a trajectory's energy whenever the search jumps to an unrelated structure. A real change of electronic state at a given structure shows against its single point, and is then listed as a doubt."}, "known_errors": ["This sort of step hasn't been checked against measurements. In a related check of 14 measured bonds of H, O, Cl and I atoms to metals, r²SCAN+rVV10 overbound by a mean 12% (28% in the four with a halogen), where RPBE erred by 5%.", "In 25 such steps whose site and path were searched again, from other seeds and harder, the barrier moved by a mean 0.09 eV (16%). It fell by 0.1 to 0.2 eV in four, and rose by 0.1 to 0.5 eV in six. ", "Energies are electronic ones, extrapolated to no smearing, with no zero-point, thermal or entropy terms and no spin–orbit coupling. They hold for this slab and coverage, and the slab's size wasn't varied for this case.", "The adatom stands for one that a step edge, an ion or earlier etching has supplied, and the cost of making it isn't included. Real metals often etch through a thicker reacted layer, or as dimers and trimers, which weren't calculated."], "doubts": ["The leaving molecule has an open shell, for which semilocal DFT without spin–orbit coupling is less sure. That bears only on the energies to the gas.", "Some of these results are doubtful; see the notes after them."], "reacting_bonds": {"mechanism_searched": "The adatom binds one more F, which may also stay bound to the terrace. The path ends at the adsorbed RuO₃F, if that has a minimum, and the desorption is then given only as an energy.", "bonds_to_form": ["Ru65–F69"], "bonds_free_to_break_or_stay": ["Ru51–F69", "Ru62–F69", "Ru63–F69"]}, "outcome": "Two saddles were found on the path. The step's largest rise is from the surface before the step to the products apart. Another ligand's bond also changes on the way, so the path isn't that of this uptake alone. At the path's end the new ligand is on 1 terrace atom.", "values": [{"quantity": "barrier, on a path with further reactions", "definition": "The energy of saddle 2 less that of the surface before the step. It's the path's largest rise from a minimum to a later saddle.", "eV": {"r²SCAN+rVV10": 0.44, "rev-vdW-DF2": 0.41, "RPBE": 0.54}, "agreement": "The slab's 2 methods with dispersion span 0.03 eV, or 7% of r²SCAN+rVV10's value.", "zero_point_term_to_add_eV": {"r²SCAN+rVV10": -0.02}}, {"quantity": "reverse barrier, with further reactions", "definition": "The energy of saddle 2 less that of the path's end. It's the largest such rise on the way back from the path's end, from a minimum that has the new bond, and before any clearly lower one that lacks it. It isn't that of the equation as written, since other bonds have changed too (in the path's end, Ru65–O66 parted).", "eV": {"r²SCAN+rVV10": 0.17, "rev-vdW-DF2": 0.16, "RPBE": 0.17}, "agreement": "The slab's 2 methods with dispersion span 0.01 eV, or 6% of r²SCAN+rVV10's value.", "zero_point_term_to_add_eV": {"r²SCAN+rVV10": 0.0}}, {"quantity": "largest rise", "definition": "Each method's own largest rise from one state to a later one, between the reactants and the products, among the states that it calculated. In r²SCAN+rVV10 it's from the surface before the step to the products apart.", "eV": {"r²SCAN+rVV10": 6.06, "rev-vdW-DF2": 5.38, "RPBE": 3.72}, "agreement": "The slab's 2 methods with dispersion span 0.68 eV, or 11% of r²SCAN+rVV10's value.", "zero_point_term_to_add_eV": {"r²SCAN+rVV10": -0.02}}, {"quantity": "reaction energy", "definition": "The energy of the products apart less that of the surface before the step. It's negative where the step releases energy. The surface after was relaxed from this path's end, and may not be in its lowest form.", "eV": {"r²SCAN+rVV10": 6.06, "rev-vdW-DF2": 5.38, "RPBE": 3.72}, "agreement": "The slab's 2 methods with dispersion agree on the sign, and span 0.68 eV, or 11% of r²SCAN+rVV10's value. RPBE, without dispersion, has the same sign as r²SCAN+rVV10.", "zero_point_term_to_add_eV": {"r²SCAN+rVV10": -0.02}}, {"quantity": "reaction energy before anything leaves, with further reactions", "definition": "The energy of the path's end less that of the surface before the step. The path's end may not be the adsorbed product's lowest form. It isn't that of the equation as written, since other bonds have changed too (in the path's end, Ru65–O66 parted).", "eV": {"r²SCAN+rVV10": 0.27, "rev-vdW-DF2": 0.25, "RPBE": 0.37}, "agreement": "The slab's 2 methods with dispersion agree on the sign, and span 0.02 eV, or 7% of r²SCAN+rVV10's value. RPBE, without dispersion, has the same sign as r²SCAN+rVV10.", "zero_point_term_to_add_eV": {"r²SCAN+rVV10": -0.02}}, {"quantity": "desorption energy of what leaves, with further reactions", "definition": "The energy of the products apart less that of the path's end. It includes the surface's relaxation afterwards, and no barrier to it was searched for. The path's end may not be the adsorbed product's lowest form. It isn't that of the equation as written, since other bonds have changed too (in the path's end, Ru65–O66 parted).", "eV": {"r²SCAN+rVV10": 5.79, "rev-vdW-DF2": 5.13, "RPBE": 3.35}, "agreement": "The slab's 2 methods with dispersion agree on the sign, and span 0.66 eV, or 11% of r²SCAN+rVV10's value. RPBE, without dispersion, has the same sign as r²SCAN+rVV10.", "zero_point_term_to_add_eV": {"r²SCAN+rVV10": -0.01}}, {"quantity": "reaction energy to the lowest adsorbed product found", "definition": "The energy of the lowest adsorbed product of a separate search, to which no path was calculated, less that of the surface before the step. In it the adatom is on 3 terrace atoms, and has F at 1.86 Å (clear of the terrace), O at 2.06 Å (on 2 terrace atoms), O at 2.07 Å (on 2 terrace atoms) and O at 2.07 Å (on 3 terrace atoms).", "eV": {"r²SCAN+rVV10": 0.33, "rev-vdW-DF2": 0.29, "RPBE": 0.46}, "agreement": "The slab's 2 methods with dispersion agree on the sign, and span 0.04 eV, or 12% of r²SCAN+rVV10's value. RPBE, without dispersion, has the same sign as r²SCAN+rVV10."}, {"quantity": "desorption energy from the lowest adsorbed product found", "definition": "The energy of the products apart less that of this adsorbed product. No barrier to it was searched for.", "eV": {"r²SCAN+rVV10": 5.73, "rev-vdW-DF2": 5.09, "RPBE": 3.26}, "agreement": "The slab's 2 methods with dispersion agree on the sign, and span 0.64 eV, or 11% of r²SCAN+rVV10's value. RPBE, without dispersion, has the same sign as r²SCAN+rVV10."}], "notes": ["In rev-vdW-DF2 the atoms' moments differ much from r²SCAN+rVV10's in the path's end.", "In RPBE the atoms' moments differ much from r²SCAN+rVV10's in the path's end."], "states": {"about": "All of these are r²SCAN+rVV10's, unless a key names another method. An atom's number is its place in the cell, and a bonded neighbour is any atom within about 1.3 times the sum of the covalent radii, which at a saddle can be a mere contact. Energies count from the surface before the step, with any arriving gas far away. An imaginary wavenumber is from DFT's curvature along a direction that the optimiser's model gave, so its size is a lower limit. Atoms' moments are Hirshfeld's. Where a molecule has no bound empty level, its LUMO is a state of its box. A d band's centre is taken from 10 eV below the Fermi level to 5 eV above. The dipole is the whole cell's, and is positive where its positive end is on top.", "in_order": [{"state": "the surface before the step", "is": "a minimum", "energy_eV": 0.0, "lengths_Å": {"Ru65–F69": 4.12, "Ru51–F69": 2.21, "Ru62–F69": 2.28, "Ru63–F69": 2.24}, "bonded_neighbours_Å": {"Ru51": "F69 2.21, 9 Ru at 2.54 to 2.77", "Ru62": "F69 2.28, 9 Ru at 2.55 to 2.75", "Ru63": "F69 2.24, 9 Ru at 2.57 to 2.74", "Ru65": "O67 1.80, O66 1.80, O68 1.80, Ru55 2.56, Ru50 2.56, Ru54 2.57", "F69": "Ru51 2.21, Ru63 2.24, Ru62 2.28"}, "bader_charges_e": {"Ru51": 0.17, "Ru62": 0.15, "Ru63": 0.14, "Ru65": 1.3, "F69": -0.66}, "work_function_eV": 5.3, "d_band_centres_from_the_fermi_level_eV": {"Ru51": -1.73, "Ru62": -1.76, "Ru63": -1.76, "Ru65": -2.46}, "dipole_e_Å": -0.09}, {"state": "the path's start", "is": "a minimum", "energy_eV": 0.0, "lengths_Å": {"Ru65–F69": 4.11, "Ru51–F69": 2.21, "Ru62–F69": 2.29, "Ru63–F69": 2.24}}, {"state": "saddle 1", "is": "a saddle", "energy_eV": 0.19, "lengths_Å": {"Ru65–F69": 3.55, "Ru51–F69": 1.96, "Ru62–F69": 3.03, "Ru63–F69": 2.85}, "angles_deg": {"Ru51–F69–Ru65": 80, "Ru62–F69–Ru65": 88, "Ru63–F69–Ru65": 137}, "imaginary_wavenumber_per_cm": 72, "bonded_neighbours_Å": {"Ru51": "F69 1.96, 9 Ru at 2.54 to 2.77", "Ru62": "9 Ru at 2.55 to 2.73", "Ru63": "9 Ru at 2.54 to 2.73", "Ru65": "O66 1.80, O67 1.80, O68 1.81, Ru50 2.56, Ru55 2.56, Ru54 2.57", "F69": "Ru51 1.96"}, "bader_charges_e": {"Ru51": 0.31, "Ru62": 0.04, "Ru63": 0.04, "Ru65": 1.31, "F69": -0.64}, "work_function_eV": 5.42, "dipole_e_Å": -0.15}, {"state": "intermediate 1", "is": "a minimum", "energy_eV": 0.18, "lengths_Å": {"Ru65–F69": 3.34, "Ru51–F69": 1.94, "Ru62–F69": 3.37, "Ru63–F69": 3.18}}, {"state": "saddle 2", "is": "a saddle", "energy_eV": 0.44, "lengths_Å": {"Ru65–F69": 2.14, "Ru51–F69": 2.06, "Ru62–F69": 3.36, "Ru63–F69": 3.51}, "angles_deg": {"Ru51–F69–Ru65": 94, "Ru62–F69–Ru65": 89, "Ru63–F69–Ru65": 133}, "imaginary_wavenumber_per_cm": 85, "bonded_neighbours_Å": {"Ru51": "F69 2.06, 10 Ru at 2.57 to 3.08", "Ru62": "9 Ru at 2.57 to 2.73", "Ru63": "9 Ru at 2.54 to 2.73", "Ru65": "O68 1.84, O67 1.87, O66 2.03, F69 2.14, Ru50 2.46, Ru55 2.53, Ru51 3.08, Ru54 3.09", "F69": "Ru51 2.06, Ru65 2.14"}, "bader_charges_e": {"Ru51": 0.25, "Ru62": 0.1, "Ru63": -0.02, "Ru65": 1.31, "F69": -0.67}, "work_function_eV": 5.38, "dipole_e_Å": -0.13, "other_bonds_since_the_reactants": "Ru54–Ru65 parted"}, {"state": "the path's end", "is": "a minimum", "energy_eV": 0.27, "lengths_Å": {"Ru65–F69": 2.12, "Ru51–F69": 2.13, "Ru62–F69": 3.42, "Ru63–F69": 3.86}, "bonded_neighbours_Å": {"Ru51": "F69 2.13, 9 Ru at 2.60 to 2.76", "Ru62": "O66 2.06, 9 Ru at 2.55 to 2.76", "Ru63": "9 Ru at 2.55 to 2.75", "Ru65": "O68 1.84, O67 1.85, F69 2.12, Ru50 2.49, Ru55 2.55, Ru54 2.71", "F69": "Ru65 2.12, Ru51 2.13"}, "bader_charges_e": {"Ru51": 0.21, "Ru62": 0.21, "Ru63": -0.03, "Ru65": 1.14, "F69": -0.68}, "moments_muB": {"cell": 0.91, "Ru51": 0.0, "Ru62": -0.01, "Ru63": -0.01, "Ru65": 0.85, "F69": 0.03}, "work_function_eV": 5.3, "dipole_e_Å": -0.08, "other_bonds_since_the_reactants": "Ru61–O66 and Ru62–O66 formed, and Ru65–O66 parted"}, {"state": "the surface after the step", "is": "a minimum", "bonded_neighbours_Å": {"Ru51": "9 Ru at 2.57 to 2.70", "Ru62": "9 Ru at 2.57 to 2.70", "Ru63": "9 Ru at 2.57 to 2.70"}, "bader_charges_e": {"Ru51": -0.06, "Ru62": -0.06, "Ru63": -0.06}, "work_function_eV": 5.15, "dipole_e_Å": 0.02}, {"state": "the leaving gas", "is": "a molecule of RuO₃F", "lengths_Å": {"Ru65–F69": 1.84}, "bonded_neighbours_Å": {"Ru65": "O66 1.68, O68 1.68, O67 1.71, F69 1.84", "F69": "Ru65 1.84"}, "bader_charges_e": {"Ru65": 2.31, "F69": -0.52}, "moments_muB": {"molecule": 1.0, "Ru65": 0.48, "O67": 0.42}, "homo_lumo_gap_eV": {"r²SCAN+rVV10": 0.75}}]}, "structures": {"about": "Positions in Å of the reacting groups and the atoms that hold them, with the vacuum along +z. The minima and saddles are r²SCAN+rVV10's. The slab is periodic in its plane, so two bonded atoms may be printed a cell apart.", "the path's start": "Ru50 -0.11 3.04 12.38; Ru51 -1.41 5.47 12.29; Ru54 2.80 3.05 12.39; Ru55 1.35 5.59 12.39; Ru61 -1.36 0.75 12.30; Ru62 -2.73 3.13 12.29; Ru63 -4.04 5.44 12.30; Ru65 1.33 3.90 14.32; O66 -0.21 2.97 14.37; O67 1.33 5.70 14.39; O68 2.90 3.00 14.39; F69 -2.68 4.72 13.94", "saddle 1": "Ru50 -0.11 3.03 12.38; Ru51 -1.42 5.47 12.30; Ru54 2.81 3.05 12.40; Ru55 1.35 5.59 12.39; Ru61 -1.37 0.75 12.29; Ru62 -2.72 3.09 12.29; Ru63 -4.06 5.47 12.29; Ru65 1.32 3.90 14.31; O66 -0.20 2.93 14.37; O67 1.33 5.70 14.38; O68 2.90 3.01 14.39; F69 -1.93 5.32 14.18", "saddle 2": "Ru50 -0.14 3.04 12.25; Ru51 -1.39 5.49 12.33; Ru54 2.71 3.07 12.43; Ru55 1.35 5.57 12.41; Ru61 -1.34 0.77 12.30; Ru62 -2.71 3.10 12.33; Ru63 -4.08 5.46 12.30; Ru65 0.53 4.16 14.33; O66 -0.87 2.74 14.01; O67 1.34 5.84 14.31; O68 2.06 3.15 14.26; F69 -1.26 5.33 14.38", "the path's end": "Ru50 -0.13 3.04 12.29; Ru51 -1.33 5.48 12.36; Ru54 2.73 3.06 12.45; Ru55 1.38 5.58 12.34; Ru61 -1.34 0.83 12.35; Ru62 -2.67 3.06 12.35; Ru63 -4.05 5.44 12.30; Ru65 0.98 4.01 14.30; O66 -1.35 2.31 13.74; O67 1.79 5.67 14.21; O68 2.39 2.81 14.35; F69 -0.84 5.09 14.40"}, "notes_on_the_results": {"doubts": ["The single point of the lowest adsorbed product has a force of 0.18 eV/Å, where the run that made its structure had 0.01. That run had no spin, and the single point has moments.", "By the path's end, Ru65–O66 parted too. The equation doesn't show that, and the energies include it.", "The single point of the path's end has a force of 0.23 eV/Å, where the run that made its structure had 0.03. That run had no spin, and the single point has moments."]}, "run_times": ["search for an adatom's site with the learned potential PET-MAD and D3(BJ), 2 runs (69 atoms): 510 to 632 s each on 16 vCPUs (Intel Xeon).", "r²SCAN+rVV10 relaxation, with the learned potential PET-MAD choosing the steps, 8 runs (64 to 69 atoms): 128 to 767 s each on 16 vCPUs (AMD EPYC, Intel Xeon).", "r²SCAN+rVV10 single point, with a search for lower electronic states, 13 runs (64 to 69 atoms): 509 to 1,744 s each on 16 vCPUs (AMD EPYC, Intel Xeon).", "r²SCAN+rVV10 relaxations of a molecule in the DFT code, from several shapes and spins (5 atoms): 1,970 s on 8 vCPUs (Intel Xeon).", "search for the step's paths with the learned potential PET-MAD and D3(BJ) (69 atoms): 1,604 s on 16 vCPUs (AMD EPYC).", "starts for a second search with the learned potential PET-MAD and D3(BJ) (69 atoms): 324 s on 8 vCPUs (AMD EPYC).", "searches for saddles and their ends with a learned potential, and not DFT (69 atoms): 31 s on one shared H100.", "single points on a second search's paths with the learned potential PET-MAD and D3(BJ) (69 atoms): 34 s on 4 vCPUs (Intel Xeon).", "r²SCAN+rVV10 search for saddles and their ends in the DFT code, with the learned potential PET-MAD choosing the steps (69 atoms): 8,927 s on 16 vCPUs (AMD EPYC).", "r²SCAN+rVV10 relaxation of a molecule in the DFT code, with the learned potential PET-MAD choosing the steps, 2 runs (5 atoms): 151 to 159 s each on 8 vCPUs (AMD EPYC).", "r²SCAN+rVV10 single point of a molecule in the DFT code, with a search for lower electronic states, 2 runs (5 atoms): 66 to 90 s each on 8 vCPUs (AMD EPYC, Intel Xeon).", "rev-vdW-DF2 single point of a molecule in the DFT code, with a search for lower electronic states (5 atoms): 40 s on 8 vCPUs (AMD EPYC).", "RPBE single point of a molecule in the DFT code, with a search for lower electronic states (5 atoms): 40 s on 8 vCPUs (AMD EPYC).", "rev-vdW-DF2 single point, with a search for lower electronic states, 2 runs (69 atoms): 249 to 260 s each on 16 vCPUs (AMD EPYC).", "RPBE single point, with a search for lower electronic states, 2 runs (69 atoms): 356 to 371 s each on 16 vCPUs (AMD EPYC, Intel Xeon).", "rev-vdW-DF2 single points on 4 structures in the DFT code, with a search for lower electronic states (69 atoms): 1,227 s on 16 vCPUs (AMD EPYC).", "RPBE single points on 4 structures in the DFT code, with a search for lower electronic states (69 atoms): 1,121 s on 16 vCPUs (AMD EPYC).", "r²SCAN+rVV10 force constants by finite differences in the DFT code, 5 runs (64 to 69 atoms): 513 to 2,074 s each on 16 vCPUs (AMD EPYC, Intel Xeon).", "r²SCAN+rVV10 force constants by finite differences in the DFT code (5 atoms): 393 s on 8 vCPUs (AMD EPYC).", "search for paths from an adatom's other sides with the learned potential PET-MAD and D3(BJ) (69 atoms): 390 s on 16 vCPUs (Intel Xeon)."]}